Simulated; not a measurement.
{"material": "amorphous Pr₀.₇Al₀.₃O₁.₅ on Ge₇Sn", "family": "amorphous insulators on silicon, germanium and other cubic channels", "design": {"channel": "Ge7Sn", "host": "Pr", "guest": "Al", "share": 0.3, "nitrogen": 0}, "what": "one periodic stack of amorphous Pr₀.₇Al₀.₃O₁.₅ and Ge₇Sn(001), with two interfaces", "formula": "Al15Pr35Sn12Ge76O91", "method": "A stack is periodic, with two abrupt interfaces on Ge₇Sn(001), and has no native oxide, interlayer, hydrogen or fixed charge. The insulator has just enough extra anions to take the electrons of the faces' cut bonds. The channel is an unstrained, ordered cell of eight atoms, and not a random alloy. The insulator was melted and quenched between the faces by the learned potential PET-MAD, with every mass set to 25 u, under restraints that keep the channel whole, its back bonds free of anions, the anions apart and the film unpolarised. Then r²SCAN relaxed it for up to about eight steps at one k-point, with the channel's inner planes held, and lined up the two sides by the potentials at their atoms. The insulator's edges are medians over 6 cells of the glass alone, which PET-MAD quenched and r²SCAN relaxed. They are from PBE0 with 1/ε∞ of exact exchange, in one snapshot of PET-MAD's zero-point and 300 K vibrations. The channel's edges are HSE06's at r²SCAN's lattice, with the valence edge raised as spin–orbit coupling raises r²SCAN's. The code is our DFT code, but for the channel's lattice and spin–orbit shift and the glass's ε∞, which are VASP's.", "check_against_measurements": {"summary": "This method failed its check, against internal photoemission from one group on 12 channels and photoemission from seven groups on silicon. Between channels, a change in the insulator's conduction edge over the channel's valence edge was 0.68 eV off (root mean square), where 0.5 was allowed and predicting no change gives 0.70. A change of insulator was 0.69 eV off for electrons, against 0.64, and 0.87 for holes, against 0.92. Without silica, both were about twice as far off as predicting no change. Against internal photoemission, the conduction edges of insulators other than silica lay 0.5 eV too low on silicon, on average, and 0.5 eV too high on germanium. Barriers for holes were 0.7 eV too high on average, and Al₂O₃'s and HfO₂'s on silicon 0.9 to 2.3 eV too high. Nine of the alloy channels weren't compared, SiGe among them. The channel's gap, which the barrier for electrons subtracts, is unchecked, as are the density, the permittivity and the bonds.", "properties": {}}, "known_limit": "Where our DFT code holds a lanthanide's 4f shell in the core, it uses pslibrary's PAW files with an added f projector. That projector was set by agreement with VASP, so a repeat in VASP isn't wholly independent.", "caveats": ["The potential feels no long-range field, and it sets where the ions near the interface end up, and so the interface's dipole. Melting eight pairs again in r²SCAN moved their mean barriers by up to 0.7 eV, and the standard errors leave that out.", "A stack has a gap if r²SCAN gives it over 0.3 eV at its one k-point. The others are averaged in, and the mean is unsound if they are the majority.", "The learned potential treated Pr as La. DFT has Pr with its 4f shell in the core, so the edges leave out any 4f levels.", "By our own rule, a cell is partly crystallised if its cations' strongest Bragg peak is over half a perfect crystal's. Glassy ones have 0.15 to 0.4 of it, and some lie between.", "The hybrid's gaps of these glasses can miss those of real films by about 2 eV either way. Silica's is 9.9 eV against a measured 8.9 (Afanas'ev and Stesmans, 2000)."], "caution": "Some of these results are doubtful; see the notes after them.", "this_stack": {"electron_barrier_ev": 3.956, "hole_barrier_ev": 1.371, "r2scan_gap_at_one_k_point_ev": 0.251}, "mean_of_all_stacks": {"electron_barrier_ev": 3.337, "hole_barrier_ev": 1.992, "percent_with_a_gap": 80.0}, "partly_crystallised": false, "strongest_bragg_peak_of_the_cations": 0.188, "mean_atom_of_the_channel_faces": {"bonds_to_insulator_anions": 1.875, "bonds_to_insulator_cations": 0.0, "bonds_along_the_face": 0.125, "share_with_under_four_bonds": 0.0}, "largest_force_left_ev_angstrom": 0.271, "quench_ps": 13.8, "structure_from_learned_potential": {"lattice_angstrom": [[11.592, 0.0, 0.0], [0.0, 11.592, 0.0], [0.0, 0.0, 33.835]], "sites_fractional": [["Ge", 0.0331, 0.0137, 0.4394], ["Ge", 0.2282, 0.2366, 0.4291], ["Ge", 0.0261, 0.5104, 0.4276], ["Ge", 0.2162, 0.7296, 0.4361], ["Ge", 0.534, 0.0087, 0.4248], ["Ge", 0.7268, 0.2476, 0.4348], ["Ge", 0.5484, 0.5533, 0.4251], ["Ge", 0.7021, 0.7108, 0.4286], ["Ge", 0.1277, 0.3741, 0.3846], ["Sn", 0.3768, 0.1242, 0.3863], ["Ge", 0.1229, 0.8748, 0.3902], ["Sn", 0.3698, 0.6325, 0.3876], ["Ge", 0.6269, 0.3827, 0.3879], ["Sn", 0.8808, 0.1256, 0.394], ["Ge", 0.6357, 0.8681, 0.3838], ["Sn", 0.8763, 0.6305, 0.3885], ["Ge", 0.0006, 0.2526, 0.344], ["Ge", 0.2458, 0.9922, 0.344], ["Ge", 0.0045, 0.7593, 0.3437], ["Ge", 0.2492, 0.4956, 0.3425], ["Ge", 0.5049, 0.2584, 0.3436], ["Ge", 0.7555, 0.0003, 0.3442], ["Ge", 0.5017, 0.7568, 0.3417], ["Ge", 0.7507, 0.498, 0.3432], ["Ge", 0.125, 0.125, 0.3012], ["Ge", 0.375, 0.375, 0.3012], ["Ge", 0.125, 0.625, 0.3012], ["Ge", 0.375, 0.875, 0.3012], ["Ge", 0.625, 0.125, 0.3012], ["Ge", 0.875, 0.375, 0.3012], ["Ge", 0.625, 0.625, 0.3012], ["Ge", 0.875, 0.875, 0.3012], ["Ge", 0.0041, 0.9959, 0.2598], ["Ge", 0.2459, 0.2541, 0.2598], ["Ge", 0.0041, 0.4959, 0.2598], ["Ge", 0.2459, 0.7541, 0.2598], ["Ge", 0.5041, 0.9959, 0.2598], ["Ge", 0.7459, 0.2541, 0.2598], ["Ge", 0.5041, 0.4959, 0.2598], ["Ge", 0.7459, 0.7541, 0.2598], ["Ge", 0.125, 0.375, 0.2155], ["Sn", 0.375, 0.125, 0.2155], ["Ge", 0.125, 0.875, 0.2155], ["Sn", 0.375, 0.625, 0.2155], ["Ge", 0.625, 0.375, 0.2155], ["Sn", 0.875, 0.125, 0.2155], ["Ge", 0.625, 0.875, 0.2155], ["Sn", 0.875, 0.625, 0.2155], ["Ge", 0.0041, 0.2541, 0.1713], ["Ge", 0.2459, 0.9959, 0.1713], ["Ge", 0.0041, 0.7541, 0.1713], ["Ge", 0.2459, 0.4959, 0.1713], ["Ge", 0.5041, 0.2541, 0.1713], ["Ge", 0.7459, 0.9959, 0.1713], ["Ge", 0.5041, 0.7541, 0.1713], ["Ge", 0.7459, 0.4959, 0.1713], ["Ge", 0.125, 0.125, 0.1299], ["Ge", 0.375, 0.375, 0.1299], ["Ge", 0.125, 0.625, 0.1299], ["Ge", 0.375, 0.875, 0.1299], ["Ge", 0.625, 0.125, 0.1299], ["Ge", 0.875, 0.375, 0.1299], ["Ge", 0.625, 0.625, 0.1299], ["Ge", 0.875, 0.875, 0.1299], ["Ge", 0.9999, 0.0005, 0.0898], ["Ge", 0.2573, 0.2454, 0.0884], ["Ge", 0.0049, 0.4944, 0.0874], ["Ge", 0.2472, 0.7554, 0.0871], ["Ge", 0.514, 0.9905, 0.0861], ["Ge", 0.7381, 0.2625, 0.0862], ["Ge", 0.4962, 0.5073, 0.0868], ["Ge", 0.7578, 0.7448, 0.0874], ["Ge", 0.1366, 0.3738, 0.0483], ["Sn", 0.3938, 0.1259, 0.0408], ["Ge", 0.1259, 0.8848, 0.0472], ["Sn", 0.3769, 0.6395, 0.0376], ["Ge", 0.6198, 0.3963, 0.0413], ["Sn", 0.8723, 0.1285, 0.0446], ["Ge", 0.6493, 0.8729, 0.0432], ["Sn", 0.8827, 0.6187, 0.0382], ["Ge", 0.0303, 0.2403, 0.0053], ["Ge", 0.2308, 0.0199, 0.0026], ["Ge", 0.0142, 0.7676, 1.0], ["Ge", 0.2553, 0.4802, 0.9999], ["Ge", 0.4816, 0.2928, 0.9973], ["Ge", 0.7932, 0.9673, 0.9967], ["Ge", 0.5367, 0.7561, 0.9971], ["Ge", 0.7242, 0.5269, 0.9911], ["Al", 0.6684, 0.1873, 0.8571], ["O", 0.6754, 0.6995, 0.729], ["O", 0.2504, 0.9604, 0.9556], ["O", 0.3635, 0.1987, 0.9126], ["O", 0.287, 0.3008, 0.47], ["Pr", 0.5156, 0.6659, 0.905], ["O", 0.8508, 0.4997, 0.7259], ["O", 0.1652, 0.256, 0.7926], ["O", 0.2895, 0.6385, 0.9036], ["O", 0.9059, 0.0858, 0.6013], ["O", 0.4335, 0.2203, 0.7578], ["Pr", 0.7794, 0.2477, 0.9489], ["Pr", 0.5504, 0.1116, 0.5147], ["O", 0.3121, 0.9535, 0.6159], ["O", 0.4814, 0.3801, 0.6841], ["O", 0.0355, 0.3299, 0.6203], ["O", 0.3664, 0.482, 0.5627], ["O", 0.7703, 0.4618, 0.9471], ["Pr", 0.0349, 0.7799, 0.8402], ["O", 0.9517, 0.4228, 0.4598], ["Pr", 0.8732, 0.9675, 0.6602], ["O", 0.3853, 0.0048, 0.7038], ["O", 0.9165, 0.8752, 0.8851], ["O", 0.7182, 0.0773, 0.5426], ["O", 0.991, 0.9669, 0.8031], ["O", 0.7069, 0.7521, 0.4793], ["O", 0.8586, 0.7686, 0.6503], ["Pr", 0.7864, 0.0137, 0.7775], ["O", 0.2724, 0.7883, 0.4794], ["O", 0.7444, 0.3079, 0.4823], ["Al", 0.7545, 0.4542, 0.6211], ["Pr", 0.4464, 0.3555, 0.6194], ["O", 0.8829, 0.6546, 0.8215], ["O", 0.6046, 0.9778, 0.7456], ["Pr", 0.5712, 0.4568, 0.5316], ["O", 0.6124, 0.6654, 0.5477], ["O", 0.7743, 0.5276, 0.5107], ["O", 0.5602, 0.2725, 0.9523], ["O", 0.3819, 0.0716, 0.549], ["O", 0.1293, 0.1314, 0.9847], ["O", 0.3475, 0.0356, 0.8389], ["Pr", 0.5088, 0.8127, 0.716], ["O", 0.4366, 0.4476, 0.9099], ["O", 0.8331, 0.7539, 0.5559], ["O", 0.0458, 0.6154, 0.8888], ["Pr", 0.6732, 0.7535, 0.613], ["Al", 0.9953, 0.425, 0.5822], ["O", 0.1464, 0.118, 0.5481], ["Al", 0.8605, 0.405, 0.5009], ["O", 0.114, 0.5249, 0.578], ["O", 0.0774, 0.9962, 0.6615], ["O", 0.8836, 0.5142, 0.6025], ["Pr", 0.3854, 0.9875, 0.9042], ["O", 0.4992, 0.946, 0.4703], ["Al", 0.1848, 0.6785, 0.7536], ["O", 0.6215, 0.6364, 0.9743], ["O", 0.4762, 0.785, 0.6442], ["Pr", 0.6919, 0.678, 0.8034], ["O", 0.0069, 0.9552, 0.4856], ["O", 0.4316, 0.5601, 0.8407], ["Pr", 0.5392, 0.1421, 0.705], ["O", 0.1697, 0.502, 0.9568], ["Pr", 0.7222, 0.8905, 0.8897], ["O", 0.1939, 0.3304, 0.6991], ["Pr", 0.2746, 0.2741, 0.5368], ["Pr", 0.1286, 0.444, 0.8091], ["O", 0.9129, 0.875, 0.98], ["Pr", 0.6443, 0.494, 0.7094], ["O", 0.2446, 0.6574, 0.801], ["O", 0.1596, 0.9093, 0.8736], ["O", 0.6963, 0.672, 0.8768], ["O", 0.4102, 0.8242, 0.5566], ["O", 0.1347, 0.5361, 0.744], ["Al", 0.2604, 0.5553, 0.5929], ["O", 0.0978, 0.7441, 0.9569], ["Pr", 0.1557, 0.0799, 0.8306], ["Al", 0.4754, 0.3016, 0.9079], ["O", 0.5082, 0.8268, 0.9525], ["O", 0.1435, 0.1191, 0.4482], ["O", 0.6729, 0.5615, 0.6452], ["Pr", 0.8846, 0.9547, 0.5464], ["Pr", 0.7179, 0.1609, 0.6047], ["O", 0.7399, 0.1217, 0.678], ["Pr", 0.9022, 0.6896, 0.7129], ["O", 0.2931, 0.7215, 0.7193], ["O", 0.4341, 0.5245, 0.7606], ["Pr", 0.4765, 0.7572, 0.5018], ["O", 0.7796, 0.237, 0.8875], ["Al", 0.7899, 0.2529, 0.6968], ["O", 0.7926, 0.3488, 0.6569], ["Al", 0.3713, 0.8083, 0.6065], ["Pr", 0.2105, 0.936, 0.5366], ["Pr", 0.5048, 0.9509, 0.813], ["O", 0.3446, 0.3596, 0.9829], ["O", 0.7153, 0.1913, 0.8072], ["O", 0.5141, 0.1404, 0.6242], ["O", 0.2996, 0.2124, 0.6075], ["Pr", 0.8317, 0.3538, 0.7805], ["O", 0.9483, 0.4143, 0.8323], ["Pr", 0.2456, 0.1817, 0.7363], ["Al", 0.1522, 0.6297, 0.9262], ["O", 0.3011, 0.4873, 0.6372], ["Al", 0.3956, 0.634, 0.7962], ["O", 0.9026, 0.9169, 0.7293], ["O", 0.1218, 0.6133, 0.4502], ["O", 0.6736, 0.4743, 0.7913], ["O", 0.034, 0.6159, 0.6696], ["Al", 0.3854, 0.0847, 0.6017], ["O", 0.2553, 0.7073, 0.6042], ["O", 0.0551, 0.8762, 0.5722], ["O", 0.7213, 0.9399, 0.6143], ["O", 0.5511, 0.285, 0.8629], ["O", 0.504, 0.5556, 0.475], ["Pr", 0.2316, 0.8992, 0.6835], ["O", 0.7586, 0.0273, 0.9504], ["O", 0.4788, 0.2849, 0.5342], ["Pr", 0.013, 0.4155, 0.6836], ["O", 0.9181, 0.2563, 0.7237], ["O", 0.7134, 0.88, 0.818], ["O", 0.4829, 0.7569, 0.7854], ["Al", 0.7494, 0.6713, 0.5234], ["Al", 0.0347, 0.923, 0.7557], ["O", 0.9418, 0.3584, 0.5403], ["O", 0.229, 0.4117, 0.8672], ["O", 0.9833, 0.2904, 0.9589], ["Pr", 0.0516, 0.9688, 0.9243], ["Pr", 0.8678, 0.5372, 0.8787], ["O", 0.0682, 0.774, 0.7562], ["O", 0.1011, 0.1426, 0.8912], ["Pr", 0.0958, 0.1428, 0.6133], ["O", 0.6568, 0.3752, 0.5905], ["O", 0.6125, 0.0499, 0.868], ["Pr", 0.3099, 0.4967, 0.7023], ["Pr", 0.5113, 0.3612, 0.7978], ["O", 0.499, 0.8414, 0.872], ["O", 0.1595, 0.9985, 0.7444], ["Pr", 0.1866, 0.2903, 0.9226], ["Al", 0.3348, 0.5118, 0.8787], ["O", 0.6206, 0.1321, 0.4439], ["Pr", 0.009, 0.694, 0.6055], ["O", 0.6788, 0.2958, 0.7297]]}, "structure_after_r2scan": {"lattice_angstrom": [[11.592, 0.0, 0.0], [0.0, 11.592, 0.0], [0.0, 0.0, 33.835]], "sites_fractional": [["Ge", 0.0336, 0.0081, 0.4437], ["Ge", 0.2206, 0.2397, 0.4305], ["Ge", 0.026, 0.5054, 0.4272], ["Ge", 0.2148, 0.7257, 0.4405], ["Ge", 0.5303, 0.9985, 0.4276], ["Ge", 0.7155, 0.2352, 0.4385], ["Ge", 0.5441, 0.5474, 0.427], ["Ge", 0.6943, 0.7066, 0.431], ["Ge", 0.1256, 0.3712, 0.3827], ["Sn", 0.3748, 0.1231, 0.3899], ["Ge", 0.1222, 0.8723, 0.3907], ["Sn", 0.3667, 0.6294, 0.3884], ["Ge", 0.6232, 0.3763, 0.3885], ["Sn", 0.8779, 0.1213, 0.3959], ["Ge", 0.6331, 0.8649, 0.3844], ["Sn", 0.8722, 0.6288, 0.3903], ["Ge", 0.9971, 0.249, 0.344], ["Ge", 0.2459, 0.9925, 0.345], ["Ge", 0.0019, 0.7562, 0.3447], ["Ge", 0.2476, 0.4951, 0.3423], ["Ge", 0.5017, 0.2542, 0.3444], ["Ge", 0.7536, 0.9971, 0.3449], ["Ge", 0.4988, 0.7544, 0.3424], ["Ge", 0.7484, 0.495, 0.3441], ["Ge", 0.125, 0.125, 0.3012], ["Ge", 0.375, 0.375, 0.3012], ["Ge", 0.125, 0.625, 0.3012], ["Ge", 0.375, 0.875, 0.3012], ["Ge", 0.625, 0.125, 0.3012], ["Ge", 0.875, 0.375, 0.3012], ["Ge", 0.625, 0.625, 0.3012], ["Ge", 0.875, 0.875, 0.3012], ["Ge", 0.0041, 0.9959, 0.2598], ["Ge", 0.2459, 0.2541, 0.2598], ["Ge", 0.0041, 0.4959, 0.2598], ["Ge", 0.2459, 0.7541, 0.2598], ["Ge", 0.5041, 0.9959, 0.2598], ["Ge", 0.7459, 0.2541, 0.2598], ["Ge", 0.5041, 0.4959, 0.2598], ["Ge", 0.7459, 0.7541, 0.2598], ["Ge", 0.125, 0.375, 0.2155], ["Sn", 0.375, 0.125, 0.2155], ["Ge", 0.125, 0.875, 0.2155], ["Sn", 0.375, 0.625, 0.2155], ["Ge", 0.625, 0.375, 0.2155], ["Sn", 0.875, 0.125, 0.2155], ["Ge", 0.625, 0.875, 0.2155], ["Sn", 0.875, 0.625, 0.2155], ["Ge", 0.0041, 0.2541, 0.1713], ["Ge", 0.2459, 0.9959, 0.1713], ["Ge", 0.0041, 0.7541, 0.1713], ["Ge", 0.2459, 0.4959, 0.1713], ["Ge", 0.5041, 0.2541, 0.1713], ["Ge", 0.7459, 0.9959, 0.1713], ["Ge", 0.5041, 0.7541, 0.1713], ["Ge", 0.7459, 0.4959, 0.1713], ["Ge", 0.125, 0.125, 0.1299], ["Ge", 0.375, 0.375, 0.1299], ["Ge", 0.125, 0.625, 0.1299], ["Ge", 0.375, 0.875, 0.1299], ["Ge", 0.625, 0.125, 0.1299], ["Ge", 0.875, 0.375, 0.1299], ["Ge", 0.625, 0.625, 0.1299], ["Ge", 0.875, 0.875, 0.1299], ["Ge", 0.9987, 0.9999, 0.0908], ["Ge", 0.2552, 0.2454, 0.0882], ["Ge", 0.0025, 0.4942, 0.0878], ["Ge", 0.2462, 0.7548, 0.0877], ["Ge", 0.5119, 0.9918, 0.0859], ["Ge", 0.7356, 0.2618, 0.0868], ["Ge", 0.4937, 0.5057, 0.0868], ["Ge", 0.7557, 0.7457, 0.0878], ["Ge", 0.1277, 0.3685, 0.0486], ["Sn", 0.3855, 0.1201, 0.039], ["Ge", 0.1208, 0.8814, 0.0489], ["Sn", 0.3675, 0.6325, 0.037], ["Ge", 0.6118, 0.388, 0.0417], ["Sn", 0.8671, 0.1251, 0.046], ["Ge", 0.6426, 0.8683, 0.0433], ["Sn", 0.8752, 0.6151, 0.0384], ["Ge", 0.0189, 0.2366, 0.0051], ["Ge", 0.217, 0.0152, 0.0028], ["Ge", 0.0053, 0.7669, 0.0025], ["Ge", 0.2438, 0.4709, 0.9997], ["Ge", 0.4739, 0.2861, 0.9953], ["Ge", 0.7858, 0.9689, 0.9975], ["Ge", 0.5306, 0.7457, 0.9982], ["Ge", 0.7153, 0.5173, 0.993], ["Al", 0.6541, 0.1884, 0.8526], ["O", 0.6531, 0.6889, 0.7309], ["O", 0.2262, 0.9474, 0.9576], ["O", 0.347, 0.1837, 0.9136], ["O", 0.2598, 0.3174, 0.4706], ["Pr", 0.495, 0.6565, 0.9051], ["O", 0.8343, 0.4951, 0.7254], ["O", 0.1545, 0.234, 0.7905], ["O", 0.2696, 0.626, 0.9077], ["O", 0.8994, 0.096, 0.6045], ["O", 0.4114, 0.2074, 0.7516], ["Pr", 0.7658, 0.2438, 0.9428], ["Pr", 0.5377, 0.0671, 0.5206], ["O", 0.3051, 0.9421, 0.6156], ["O", 0.4655, 0.3899, 0.6852], ["O", 0.0273, 0.3429, 0.6213], ["O", 0.3512, 0.4525, 0.5605], ["O", 0.7621, 0.4514, 0.95], ["Pr", 0.0145, 0.7626, 0.8399], ["O", 0.9533, 0.4109, 0.4573], ["Pr", 0.8736, 0.9684, 0.6594], ["O", 0.3666, 0.9932, 0.7026], ["O", 0.8993, 0.8625, 0.8858], ["O", 0.7154, 0.0892, 0.5427], ["O", 0.9699, 0.9491, 0.8039], ["O", 0.6892, 0.7424, 0.4819], ["O", 0.836, 0.7701, 0.6513], ["Pr", 0.7675, 0.0027, 0.7771], ["O", 0.2675, 0.7805, 0.4845], ["O", 0.7427, 0.3076, 0.4827], ["Al", 0.7414, 0.4509, 0.6196], ["Pr", 0.4347, 0.3604, 0.6202], ["O", 0.857, 0.6458, 0.8222], ["O", 0.5839, 0.9673, 0.746], ["Pr", 0.5805, 0.4248, 0.5266], ["O", 0.6059, 0.634, 0.5487], ["O", 0.7759, 0.5207, 0.5074], ["O", 0.5488, 0.2664, 0.9499], ["O", 0.3627, 0.0646, 0.5519], ["O", 0.1224, 0.1319, 0.9863], ["O", 0.3276, 0.0246, 0.8358], ["Pr", 0.4879, 0.8021, 0.7177], ["O", 0.4162, 0.433, 0.9094], ["O", 0.8172, 0.7477, 0.5566], ["O", 0.0208, 0.6075, 0.892], ["Pr", 0.6588, 0.7524, 0.611], ["Al", 0.991, 0.4294, 0.5811], ["O", 0.1336, 0.1117, 0.5517], ["Al", 0.8652, 0.4006, 0.4994], ["O", 0.105, 0.5361, 0.5782], ["O", 0.0765, 0.0208, 0.6668], ["O", 0.8673, 0.5089, 0.5982], ["Pr", 0.343, 0.9668, 0.8999], ["O", 0.4957, 0.9221, 0.4706], ["Al", 0.1592, 0.6657, 0.7528], ["O", 0.6104, 0.6226, 0.9767], ["O", 0.4739, 0.781, 0.6467], ["Pr", 0.6627, 0.664, 0.8037], ["O", 0.0116, 0.9476, 0.4894], ["O", 0.4092, 0.5668, 0.8445], ["Pr", 0.5264, 0.1258, 0.7033], ["O", 0.1509, 0.4881, 0.9587], ["Pr", 0.702, 0.8779, 0.8874], ["O", 0.1768, 0.3227, 0.6964], ["Pr", 0.2806, 0.259, 0.5361], ["Pr", 0.1185, 0.4228, 0.8051], ["O", 0.9084, 0.8789, 0.9835], ["Pr", 0.6339, 0.4893, 0.7075], ["O", 0.2118, 0.6499, 0.802], ["O", 0.152, 0.8931, 0.8753], ["O", 0.6736, 0.6586, 0.8778], ["O", 0.4774, 0.8447, 0.5639], ["O", 0.1155, 0.5224, 0.7425], ["Al", 0.2578, 0.5546, 0.5875], ["O", 0.0831, 0.7327, 0.96], ["Pr", 0.1354, 0.0627, 0.8267], ["Al", 0.4566, 0.2877, 0.9047], ["O", 0.501, 0.8139, 0.9539], ["O", 0.1408, 0.1168, 0.4482], ["O", 0.6688, 0.5621, 0.6442], ["Pr", 0.8657, 0.9561, 0.5538], ["Pr", 0.7079, 0.1615, 0.6063], ["O", 0.7322, 0.1102, 0.6779], ["Pr", 0.8749, 0.6887, 0.7129], ["O", 0.2696, 0.7122, 0.7194], ["O", 0.387, 0.5061, 0.7665], ["Pr", 0.4708, 0.7389, 0.5086], ["O", 0.7564, 0.2668, 0.8809], ["Al", 0.7745, 0.246, 0.6958], ["O", 0.777, 0.3415, 0.655], ["Al", 0.387, 0.8105, 0.6048], ["Pr", 0.1872, 0.9286, 0.5446], ["Pr", 0.4909, 0.9404, 0.8129], ["O", 0.3366, 0.3531, 0.9844], ["O", 0.7023, 0.1851, 0.8032], ["O", 0.5052, 0.1296, 0.6264], ["O", 0.2946, 0.2109, 0.6098], ["Pr", 0.811, 0.3507, 0.7784], ["O", 0.9374, 0.4072, 0.8282], ["Pr", 0.2248, 0.1631, 0.7315], ["Al", 0.1303, 0.6176, 0.9279], ["O", 0.3006, 0.5073, 0.6347], ["Al", 0.3642, 0.6265, 0.7989], ["O", 0.8867, 0.9134, 0.7284], ["O", 0.1179, 0.6095, 0.4508], ["O", 0.6473, 0.4658, 0.7871], ["O", 0.0139, 0.6166, 0.6701], ["Al", 0.374, 0.0798, 0.6044], ["O", 0.2872, 0.7084, 0.5855], ["O", 0.0357, 0.8723, 0.5833], ["O", 0.7296, 0.9406, 0.6079], ["O", 0.5246, 0.2709, 0.8581], ["O", 0.4994, 0.5453, 0.4761], ["Pr", 0.2162, 0.891, 0.6822], ["O", 0.7538, 0.0278, 0.9513], ["O", 0.48, 0.2554, 0.5232], ["Pr", 0.9971, 0.4157, 0.6859], ["O", 0.9006, 0.2547, 0.7237], ["O", 0.6926, 0.8664, 0.8175], ["O", 0.4559, 0.7462, 0.7867], ["Al", 0.7399, 0.6573, 0.5247], ["Al", 0.0157, 0.9083, 0.7563], ["O", 0.9485, 0.3592, 0.5385], ["O", 0.2087, 0.4045, 0.867], ["O", 0.9677, 0.2788, 0.9588], ["Pr", 0.0323, 0.9574, 0.9225], ["Pr", 0.8476, 0.5229, 0.8757], ["O", 0.0388, 0.7573, 0.7564], ["O", 0.0835, 0.1284, 0.8898], ["Pr", 0.0878, 0.1588, 0.6161], ["O", 0.6392, 0.3703, 0.5905], ["O", 0.617, 0.0474, 0.8655], ["Pr", 0.2915, 0.4875, 0.7014], ["Pr", 0.4888, 0.3451, 0.7919], ["O", 0.4818, 0.8376, 0.8739], ["O", 0.1449, 0.9788, 0.7481], ["Pr", 0.1715, 0.2771, 0.9195], ["Al", 0.3139, 0.5037, 0.8799], ["O", 0.6166, 0.1171, 0.4494], ["Pr", 0.9779, 0.6863, 0.6065], ["O", 0.659, 0.287, 0.7269]]}, "definitions": "The barrier for holes is the channel's valence edge less the insulator's, and that for electrons is the insulator's conduction edge less the channel's. By our own rule, the glass's valence edge passes over one filled level for every 20 anions, which in oxides usually puts it 0.2 to 0.7 eV under the highest, and with nitrogen can put it further. Its conduction edge passes over up to as many empty levels that are spread over fewer than ten atoms.", "notes_on_the_results": {"caveats": ["The channel has next to no gap in this calculation, and any that the real one has would lower the barrier for electrons."]}, "run_times": ["r²SCAN and HSE06 on the channel's crystal in our DFT code (8 atoms): 55 s on 16 vCPUs (Intel Xeon).", "melt, quench and vibrations of the glass with PET-MAD, 6 runs (100 atoms): 1,704 to 2,248 s each on 4 vCPUs (AMD EPYC).", "r²SCAN relaxation of the glass in our DFT code, 6 runs (100 atoms): 174 to 504 s each on 16 vCPUs (AMD EPYC).", "levels of the glass in our DFT code, once with HSE06 and twice with dielectric-dependent PBE0, 6 runs (100 atoms): 369 to 970 s each on 16 vCPUs (AMD EPYC, Intel Xeon).", "melt and quench of the insulator on the channel with PET-MAD, 10 runs (229 atoms): 411 to 1,813 s each on 16 vCPUs (AMD EPYC, Intel Xeon).", "r²SCAN relaxation of the stack in our DFT code, 10 runs (229 atoms): 398 to 864 s each on 16 vCPUs (AMD EPYC, Intel Xeon)."]}